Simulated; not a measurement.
{"formula": "Fe3GaAl", "space_group": "R-3m", "property": "orbital make-up of the electronic states", "method": {"name": "r²SCAN, with Löwdin's projections of the states", "program": "our DFT code", "known_error": "In our tests on 61 crystals, our DFT code and VASP agreed within 0.05 eV on a centre and 1 point on a share nine times in ten, but another choice of orbitals often changes a share by 10 to 60% of itself, and typically moves a centre by 0.1 eV, or by 0.3 for an early metal's d and 0.7 for a metal's p."}, "notes": ["Our DFT code projects the states on free atoms' orbitals, made orthogonal by Löwdin's method, and our own script averages over energy, so counts and shares are approximate.", "A shell's centre is the mean energy of the middle 80% of its filled states, over all its element's atoms, and its marks are the means around their 10% and 90% points. Its count includes its share of the bonds, so a formally empty shell has one too.", "Energies are from the Fermi level, and states are counted down to −12 eV, or −17 for Ga 4s, Ga 4p and Al 3p. A shell may have gaps between its marks, so its centre is a mean and needn't be a level. Weight in a distant band can pull a mark far out, and the centre too.", "Densities of states are of both spins, and are converged to about 5%, except beside narrow peaks and in dips. Those at the Fermi level are averaged over about 0.1 eV, so beside a steep edge they take in its tail.", "The rest of the states lies in shells that aren't named, such as most elements' outer s, or in no orbital, as between the atoms. Most metals' empty p shells aren't projected on, so their neighbours' counts and shares take in part of that weight.", "The remaining notes are on the crystal's structure and ground state.", "r²SCAN puts the magnetic metals Cr, Fe and Co too low in energy beside many of their compounds, so one that has been made can seem unstable, most of all where that element is among its competing phases.", "r²SCAN can give a metal moments that are too large, or that the real one lacks, and can choose the wrong order."], "structure": {"cell": {"a": 5.008, "c": 18.861}, "sites": [["Fe", "18h", 0.1658, 0.8342, 0.4439], ["Ga", "6c", 0, 0, 0.3321], ["Al", "6c", 0, 0, 0.1031]], "relaxed_in": "r²SCAN", "starting_structure": "a calculated one from the Alexandria database"}, "values": {"filled_shells": {"Fe 3d": {"electrons_per_atom": 6.8, "centre_eV": -2.43, "lower_mark_eV": -4.4, "upper_mark_eV": -0.7}, "Ga 4s": {"electrons_per_atom": 1.2, "centre_eV": -6.39, "lower_mark_eV": -9.3, "upper_mark_eV": -2.3}, "Ga 4p": {"electrons_per_atom": 2.3, "centre_eV": -3.39, "lower_mark_eV": -7.4, "upper_mark_eV": -0.7}, "Al 3p": {"electrons_per_atom": 2.3, "centre_eV": -3.29, "lower_mark_eV": -7.1, "upper_mark_eV": -0.7}}, "states_at_the_fermi_level_per_eV_per_atom": 0.47, "mean_states_per_eV_per_atom_in_ranges_from_the_fermi_level": {"−1.5 to 0 eV": 0.85, "−0.3 to 0 eV": 0.6, "0 to 0.3 eV": 0.37, "0 to 1.5 eV": 0.57}, "shares_at_the_fermi_level_percent": {"Fe 3d": 69, "Ga 4p": 13, "Al 3p": 8, "Ga 4s": 1, "the rest": 9}, "states_at_the_fermi_level_per_eV_per_atom_of_its_element": {"Fe 3d": 0.54, "Ga 4s": 0.035, "Ga 4p": 0.3, "Al 3p": 0.2}}, "ground_state": {"method": "r²SCAN", "program": "our DFT code", "energy_above_hull_meV_per_atom": 110, "magnetic_order": "ferromagnetic"}, "notes_on_the_results": {"notes": ["Within 1.5 eV of the Fermi level the density of states, per eV and atom and averaged over about 0.1 eV, is highest (1.17) at −1.35 eV. Within 1.5 eV of the Fermi level it is lowest (0.35) at +0.15 eV."]}, "run_times": {"this_property": ["Our DFT code, r²SCAN single point with density of states (10 atoms, 9×9×9 k-mesh, 16×16×16 k-mesh for the density of states, spin-polarised): 53 s on 16 vCPUs (AMD EPYC)."]}}